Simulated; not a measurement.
{"formula": "ZrP2Se6", "space_group": "R3", "property": "spin–orbit splittings at the band edges", "method": {"name": "r²SCAN with spin–orbit coupling", "program": "dft", "known_error": "In our tests on 11 semiconductors with no atom heavier than tellurium, r²SCAN's split-off energies were typically 5% under the measured ones (in Carrier and Wei, arXiv:cond-mat/0403409), while its gaps are usually too narrow, and its spin splittings have had only one test against measurement (Sakano et al., arXiv:1205.3005)."}, "notes": ["The bands, and so the gap, were made self-consistent with spin–orbit coupling, with no atom moved.", "Coordinates of k are in the reciprocal axes of the conventional cell.", "The remaining notes are on the crystal's structure and ground state.", "The gap in r²SCAN+rVV10 is typically 20 to 30% too narrow, by our tests."], "values": {"r²SCAN_gap_without_the_coupling_eV": 1.77, "r²SCAN_gap_with_the_coupling_eV": 1.73, "valence_top_at": "near k = (0.69, −0.39, 0.13)", "conduction_bottom_at": "near k = (0.51, −0.26, 0.01)", "valence_spin_splitting_meV": 52, "conduction_spin_splitting_meV": 42}, "structure": {"cell": {"a": 6.484, "c": 20.136}, "sites": [["Zr", "3a", 0, 0, 0], ["P", "3a", 0, 0, 0.2771], ["P", "3a", 0, 0, 0.387], ["Se", "9b", 0.0028, 0.3598, 0.752], ["Se", "9b", 0.0066, 0.6397, 0.5794]], "relaxed_in": "r²SCAN+rVV10", "starting_structure": "a calculated one from the Alexandria database"}, "ground_state": {"method": "r²SCAN+rVV10", "program": "dft", "energy_above_hull_meV_per_atom": 0, "magnetic_order": "none"}, "notes_on_the_results": {"notes": ["Without the coupling, neither edge is a threefold level that lies clear of the other bands, so no split-off energy is given.", "Spins at the valence edge: the band's two branches lie 52 meV apart. The edge is a valley away from the k-points at which time reversal makes them meet, so it has no linear coefficient. Of such points the band comes nearest to the edge at the zone-boundary point k = (0, 0.5, 1), 107 meV lower, near which its branches part by 2αk, with α of 0.20 eV Å roughly along [3 1 0], 0.06 roughly along [1 3 0], and next to nothing at right angles to both.", "Spins at the conduction edge: the band's two branches lie 42 meV apart. The edge is a valley away from the k-points at which time reversal makes them meet, so it has no linear coefficient. Of such points the band comes nearest to the edge at the zone-boundary point k = (0.5, 0, 0.5), 112 meV higher, near which its branches part by 2αk, with α of 0.20 eV Å roughly along [1 3 0], 0.10 along [3 0 1], and next to nothing at right angles to both."]}, "run_times": {"this_property": ["r²SCAN single point, 2 runs (9 atoms): 6 s (50 k-points) and 17 s (196 k-points) on 4 vCPUs (AMD EPYC).", "r²SCAN single point with band energies, 3 runs (9 atoms, 50 k-points): from 10 s (bands at 30 k-points) to 17 s (bands at 65 k-points) on 4 vCPUs (AMD EPYC), summing to 41 s.", "r²SCAN+SOC single point with band energies (9 atoms, 50 k-points, with a search for the band edges over many further k-points): 30 s on 16 vCPUs (AMD EPYC).", "Together these used 12 vCPU-minutes."]}}